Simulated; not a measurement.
{"formula": "Ce3NbO7", "space_group": "Cmcm", "property": "refractive index and optical absorption", "method": {"name": "r²SCAN+U by independent particles, moved to HSE06's gap, without excitons, local fields, phonons or spin–orbit coupling", "program": "dft", "known_error": "We have no test on magnets, and in our tests on 54 other crystals with direct gaps over 1.2 eV, it missed the refractive index measured below the gap by 3% on average."}, "notes": ["Spin–orbit coupling, which is left out, splits a partly filled f shell, and may change the gap and this spectrum markedly.", "The onsets share the error of HSE06's gap. We have no test on such magnets, and in our tests on 44 magnetic insulators of 3d metals HSE06 missed the measured gap by 0.7 eV on average.", "The remaining notes are on the crystal's structure and ground state.", "In our tests on UO₂, CeO₂ and CeF₃, the gap in r²SCAN+U was about 1 to 3 eV too narrow (against the measured gaps in Chen and Kaltsoyannis, J. Phys. Chem. C 126, 11426, 2022; Lukens et al., Chemical Science, 2023; and Itoh et al., Journal of Luminescence, 2009).", "r²SCAN+U can choose the wrong magnetic order, or give one to a crystal that really has none."], "caution": "Some of these results are doubtful; see the notes after them.", "structure": {"cell": {"a": 7.67, "b": 10.953, "c": 7.756}, "sites": [["Ce", "4a", 0, 0, 0], ["Ce", "8g", 0.2347, 0.266, 0.25], ["Nb", "4b", 0, 0.5, 0], ["O", "4c", 0, 0.1348, 0.25], ["O", "4c", 0, 0.4469, 0.25], ["O", "4c", 0, 0.8719, 0.25], ["O", "16h", 0.1904, 0.3781, 0.5281]], "relaxed_in": "r²SCAN+U (U = 1 eV on Ce)", "starting_structure": "a calculated one from the Alexandria database"}, "values": {"refractive_index_at_long_wavelengths": 2.1, "electronic_permittivity": 4.41, "refractive_index_at_589_nm": 2.24, "refractive_index_at_589_nm_by_polarisation": {"along a": 2.21, "along b": 2.22, "along c": 2.28}, "birefringence_at_long_wavelengths": 0.028, "birefringence_at_589_nm": 0.075, "abbe_number": null, "onset_of_direct_absorption_at_1_per_μm_eV": 2.08, "onset_above_band_gap_eV": 0.02, "onset_of_direct_absorption_at_10_per_μm_eV": 5.48, "direct_absorption_at_589_nm_per_μm": 1.4, "efficiency_of_an_ideal_solar_cell_0.5_μm_thick_by_direct_absorption_percent": 17.9}, "ground_state": {"method": "r²SCAN+U", "program": "dft", "energy_above_hull_meV_per_atom": 0, "magnetic_order": "antiferromagnetic", "kind_of_order_is_decided_in_this_method": false}, "notes_on_the_results": {"notes": ["Every transition is moved up by 1.48 eV, which makes the least direct gap 2.06 eV, as in HSE06. That is also its band gap.", "The transition across r²SCAN+U's least direct gap, at Γ, is forbidden or nearly so: its Kane energy 2|p|²/m is under 0.01 eV. No transition at that point up to 3.0 eV higher has a mean Kane energy of 1 eV.", "Some polarisation reaches 1 per μm at 2.06 eV, and at 2.48 eV all of them do, a spread of 0.42 eV. By axis, it is first reached at 2.48 eV along a, 2.30 eV along b and 2.06 eV along c.", "Up to 9 eV, the mean ε₂, smoothed by 0.1 eV, has peaks of 0.82 at 2.8 eV, 0.31 at 3.9 eV and 4.5 at 6.6 eV.", "Light of 589 nm lies above the direct gap, so the index there is the real part of a complex one, which we haven't tested and which can change fast with the wavelength. The mean index rises by 0.0437 from 656 to 486 nm, for an Abbe number of 28.2, which doesn't count, since the crystal absorbs at or near those wavelengths.", "Sunlight (AM1.5G) offers 13.3 mA/cm² above the band gap of 2.06 eV, of which a film 500 nm thick on a mirror, with no reflection at its front, absorbs 11.1. With only the radiative loss of a perfect absorber with that gap, a film's efficiency would be 17.9%. That is as uncertain as the absorption near the edge.", "The shift exceeds the gap that it corrects, so the strength of the absorption near the edge is uncertain. Where that absorption is strong, the index is uncertain too, even at long wavelengths. In a magnet one shift for all transitions is crude, and those within an ion's own shell, which colour many such crystals, are missing. r²SCAN+U misplaces the f levels of Ce, so the transitions from or to them are unreliable.", "The remaining notes are on the crystal's structure and ground state.", "The magnetic order is undecided, since the lowest states are too close to rank with confidence."]}, "run_times": {"this_property": ["HSE06 single point with band energies (22 atoms, 3×3×3 k-mesh, bands at 7 k-points, spin-polarised): 19 min on 16 vCPUs (Intel Xeon).", "r²SCAN+U single point with independent-particle optics, 2 runs (22 atoms, 128 k-points, spin-polarised): 7.2 min (1 k-point for the optics, 111 empty bands) and 49 min (151 empty bands, k·p interpolation between the k-points) on 16 vCPUs (Intel Xeon).", "Together these used 20 vCPU-hours."]}}